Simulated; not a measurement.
{"formula": "Ba2N2S", "space_group": "C2/c", "property": "band gap and magnetic moments under pressure", "method": {"name": "r²SCAN+rVV10, from cells of slightly less and more volume with the shape and atoms relaxed, at 0 K", "program": "dft", "known_error": "In our tests of r²SCAN on nine mostly stiff crystals without moments, the gap's dE/d ln V was on average 1.0 eV from the measured one and its dE/dP 7 meV per GPa, though a soft crystal's error per GPa can be many times that, and those tests say nothing of a magnet's slopes."}, "notes": ["The remaining notes are on the crystal's structure and ground state.", "r²SCAN+rVV10 can choose the wrong magnetic order, or give one to a crystal that really has none."], "caution": "Some of these results are doubtful; see the notes after them.", "structure": {"cell": {"a": 14.892, "b": 4.409, "c": 7.55, "beta": 102.65}, "sites": [["Ba", "8f", 0.129, 0.2136, 0.137], ["N", "8f", 0.2275, 0.3522, 0.5248], ["S", "4e", 0, 0.7184, 0.25]], "relaxed_in": "r²SCAN+rVV10", "starting_structure": "a calculated one from the Alexandria database"}, "values": {"gap_slope_with_pressure_meV_per_GPa": 4.0, "gap_slope_with_log_volume_eV": -0.19, "least_direct_gap_slope_with_log_volume_eV": -0.23, "log_moment_slope_with_log_volume": 0.34, "hydrostatic_bulk_modulus_GPa": 47.7}, "ground_state": {"method": "r²SCAN+rVV10", "program": "dft", "energy_above_hull_meV_per_atom": 32, "band_gap_eV": 0.52, "magnetic_order": "antiferromagnetic"}, "notes_on_the_results": {"notes": ["With 2% less and more volume (steps of 0.02 in ln V), and the shape and atoms relaxed, in the same magnetic order, the pressure changes by +0.99 and −0.92 GPa, which is a bulk modulus of 47.7 GPa. Each 1% of volume changes a by 0.24%, b by 0.41% and c by 0.34%, and the angles too.", "The r²SCAN+rVV10 gap changes by +4 meV when squeezed and by −3 meV when stretched, so dE/d ln V is −0.19 eV and dE/dP is 4.0 meV per GPa.", "The least direct gap changes by +5 meV when squeezed and by −4 meV when stretched, so its dE/d ln V is −0.23 eV and its dE/dP is 4.9 meV per GPa.", "The integral of the spin density's size, which is 0.32 μB per atom, changes by −0.70% when squeezed and by +0.66% when stretched, so d ln m/d ln V is 0.34.", "A slope of under 1 eV in the volume is within the method's error, so even its sign is unsure.", "The remaining notes are on the crystal's structure and ground state.", "In its magnetic order, a distortion shifts atoms by up to 0.01 Å, which is averaged out in the structure that is given.", "Where a spin is spread over several atoms, as here, the gap in r²SCAN+rVV10 was typically about half of HSE06's in our tests."]}, "run_times": {"this_property": ["r²SCAN+rVV10 relaxation in a fixed cell, 9 runs (20 atoms, 100 k-points, spin-polarised): from 24 s (1 step) to 1.8 min (4 steps) on 16 vCPUs, summing to 8.9 min.", "r²SCAN+rVV10 single point with band energies, 3 runs (20 atoms, 100 k-points, bands at 56 k-points, spin-polarised): 74 to 93 s each on 16 vCPUs (Intel Xeon), summing to 4.0 min.", "Together these used 3.4 vCPU-hours."]}}